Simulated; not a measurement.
{"title": "HF breaking the last Si–O back bond of (*O)SiF₃, with a neighbouring group of the surface as the proton's relay, on α-cristobalite SiO₂(101) with 4.9 single silanols per nm² (after 2 HF)", "sort": "cleavage of the last back bond", "process": "chemical etching, by neutral molecules or atoms in a vacuum, with no ions, light or solvent", "equation": "(*O)SiF₃ + HF(g) → *OH + SiF₄(g)", "notation": "A star marks an atom that is bound to the rest of the solid, a dot a dangling bond, and (g) one molecule or atom in the gas.", "surface": "α-cristobalite SiO₂(101) with 4.9 single silanols per nm². On the reacting Si atom, F took the place of OH. The surface had already been through (*O)₃SiF + HF(g) → (*O)₂SiF₂ + *OH. Then came (*O)₂SiF₂ + HF(g) → (*O)SiF₃ + *OH. Each earlier step gave the lowest such product that a search found, whatever its barrier.", "molecules": ["HF, hydrogen fluoride"], "series": [{"series": "A molecule breaks one of a surface atom's bonds (the etchant: HF; the surface: α-cristobalite SiO₂(101) with 4.9 single silanols per nm²; the site: 1; the bond: to *O (a back bond); the atom's end groups: F₃; the atom's bonds to the solid: 1; the earlier steps: 2 × HF)", "what_changes": "the proton's relay", "here": "a group of the surface"}, {"series": "A molecule breaks one of a surface atom's bonds (the etchant: HF; the proton's relay: a group of the surface; the atom's end groups: F₃; the atom's bonds to the solid: 1; the earlier steps: 2 × HF; the kind of bond: one to the solid)", "what_changes": "the surface and its site", "here": "α-cristobalite SiO₂(101) with 4.9 single silanols per nm²; site 1; (*O)SiF₃; bond to *O (a back bond)"}, {"series": "A molecule breaks one of a surface atom's bonds (the etchant: HF; the proton's relay: a group of the surface; the surface: α-cristobalite SiO₂(101) with 4.9 single silanols per nm²; the site: 1; the atom's end groups at first: F; the kind of bond: one to the solid; the earlier steps' gas: HF)", "what_changes": "the number of earlier steps on that atom", "here": "2, (*O)SiF₃, bond to *O (a back bond)"}], "method": {"slab": "The slab was cut from the bulk crystal, with two sheets of tetrahedra. Its lowest layers are held at the bulk's places, and their cut bonds are capped with H. Its top was annealed with the learned potential PET-MAD-S 1.6, and r²SCAN+rVV10 then chose among several forms. For this record DFT relaxed all but the 40 held atoms of the slab's 115 (Si₃₂H₁₇O₆₃F₃), in a periodic cell of 12.86 by 12.86 Å at 99° (1.63 nm²) that is 25 Å high.", "dft": "Plane-wave PAW DFT, with a cutoff of 570 eV (around which the plane waves fade out), the Γ point alone, Gaussian smearing of 0.01 eV and a dipole correction. Each gas is one molecule in a box, at the same cutoff. Structures were converged on r²SCAN+rVV10's own forces, to 0.03 eV/Å unless a doubt says otherwise, by our optimiser, in which a learned potential only chooses the next point. Each energy is then a single point with a search for lower electronic states, magnetic ones included. The values in HSE06-D3(BJ), rev-vdW-DF2, RPBE and ωB97M-V are such single points on r²SCAN+rVV10's structures, and not those methods' own minima or saddles. RPBE has no dispersion term, so can put a state that dispersion binds, as it does a large adsorbed molecule, far too high.", "search": "Paths were searched with the potential PET-MAD (PET-MAD-S 1.6, learned from r²SCAN without spin), with D3(BJ) added. From 1 choice of reacting atoms it relaxed 174 poses with the bonds half made, tried to climb from 3 of them to saddles, and drove the bonds from 16 other starts, and found 11 paths, repeats included. 2 of the lowest paths were then tried in DFT. The record gives one that runs downhill from the gas if there is one, and otherwise the lowest, preferring those without side reactions. Each saddle has a negative curvature in DFT, and was followed down on both sides. A lower path, or another reaction altogether, may exist. Any barrier between the gas and the path's start wasn't searched for in DFT. Beside those counts, a second search from 21 new starts, with another learned potential, offered DFT no further path. The lowest product was also sought by a second search, from new starts. Paths were only sought at the bonds that have a relay nearby, but products at any of the site's like bonds.", "clusters": "A value “on a cluster” is the slab's in ωB97M-V, plus the named method's less ωB97M-V's on H10F4O4Si4, which is cut from each structure around the reacting atoms, with H on its 7 cut bonds. A gas is its own cluster. Those runs are the DFT code's, all-electron and scalar-relativistic, with the functionals in x2c-TZVPPall with added diffuse functions, and with no counterpoise correction. CCSD(T) is on restricted Hartree–Fock orbitals, with a frozen core and frozen natural orbitals, in x2c-TZVPPall, and MP2 adds the step to x2c-QZVPPall with diffuse functions, without extrapolating. Whatever the cluster leaves out, such as most of a molecule's binding by dispersion, stays the hybrid's. As a test of the cut, the change from r²SCAN+rVV10 to ωB97M-V in the barrier differs by 0.02 eV between cluster and slab, or 1% of that value. The lowest product has a cluster of its own, around its reacting atoms and any other changed bonds, which is cut from the surface before the step too. No test of that cut is given.", "zero_point_terms": "They are harmonic, from the vibrations of 12 atoms at and around the reacting bonds, with all the others held.", "warnings": "The optimiser's points go through the program's interface for dynamics, which can warn of a trajectory's energy whenever the search jumps to an unrelated structure. A real change of electronic state at a given structure shows against its single point, and is then listed as a doubt."}, "known_errors": ["Where 17 saddles from the same search were set against experiments, mostly for small molecules on silicon and metals, r²SCAN+rVV10's energy from the gas was off by 0.38 eV on average (70% of their mean size), and too low in 16. Against seven measured activation energies of eliminations from silanes, halodisilanes and germanes in the gas, r²SCAN+rVV10 with zero-point terms was off by 0.18 eV on average (8%), and missed our mark on the changes between like reactions (0.28 eV off, or about 100% of their mean size). On those molecules ωB97M-V (7%) and CCSD(T) (5%) met our marks. The highest step of one atom's removal didn't predict the measured activation energies of eight whole etches of Si and SiO₂, and missed our mark. Three of those, all by halogens or their atoms, had a stage for which no path to a stable product was found, and the other five were off by 0.8 eV on average (about 80%).", "In a random 44 steps with a whole barrier, a harder search from another seed moved that by a mean 0.04 eV (3%), and lowered no highest saddle by over 0.05 eV, but in two it found only a barrier 0.3 or 0.5 eV (5 or 48%) higher. Of eight with a partial or stray path, it lowered one by 1.05 eV (75% of those barriers' mean). Of 11 with no barrier, it gave a saddle in one. ", "Energies are electronic ones, extrapolated to no smearing, with no zero-point, thermal or entropy terms and no spin–orbit coupling. They hold for this slab and coverage, and the slab's size wasn't varied for this case.", "A surface that earlier steps prepared may not be in its lowest form. "], "reacting_bonds": {"mechanism_searched": "The reacting Si atom gains F, and the O atom from which it parts gains H. The proton goes by way of a neighbouring group of the surface, which takes it and gives up one of its own.", "site_and_mechanism": "by a relay", "bonds_to_form": ["Si81–F116", "O99–H117", "O85–H103"], "bonds_to_break": ["F116–H117", "O99–H103", "Si81–O85"]}, "outcome": "Two saddles were found on the path.", "values": [{"quantity": "barrier"}, {"quantity": "saddle's energy from the gas"}, {"quantity": "reverse barrier"}, {"quantity": "adsorption energy", "definition": "The energy of the adsorbed complex less that of the reactants apart. It's negative where the gas binds, before it reacts. Only places near the reacting sites were searched.", "eV": {"r²SCAN+rVV10": -0.72, "CCSD(T) on a cluster": -0.62, "HSE06-D3(BJ)": -0.66, "rev-vdW-DF2": -0.67, "RPBE": -0.43, "ωB97M-V": -0.63}, "agreement": "The slab's 4 methods with dispersion agree on the sign, and span 0.09 eV, or 12% of r²SCAN+rVV10's value. RPBE, without dispersion, has the same sign as r²SCAN+rVV10.", "zero_point_term_to_add_eV": {"r²SCAN+rVV10": 0.07}}, {"quantity": "reaction energy", "definition": "The energy of the products apart less that of the reactants apart. It's negative where the step releases energy. The surface after was relaxed from this path's end, and may not be in its lowest form.", "eV": {"r²SCAN+rVV10": -0.14, "CCSD(T) on a cluster": -0.1, "HSE06-D3(BJ)": -0.07, "rev-vdW-DF2": -0.18, "RPBE": -0.53, "ωB97M-V": -0.08}, "agreement": "The slab's 4 methods with dispersion agree on the sign, and span 0.11 eV, or 79% of r²SCAN+rVV10's value. RPBE, without dispersion, has the same sign as r²SCAN+rVV10.", "zero_point_term_to_add_eV": {"r²SCAN+rVV10": 0.06}}, {"quantity": "reaction energy to the lowest product found", "definition": "The same equation's energy, to the lowest product of a separate search over sites and conformers, which a learned potential proposed and DFT relaxed. No path to that product was calculated. This case's series take this value. Its route or site: by a relay. In it O85 is bonded to H103 and Si61; O99 is bonded to H117 and Si75; H103 is bonded to O85; H117 is bonded to O99.", "eV": {"r²SCAN+rVV10": -0.2, "CCSD(T) on a cluster": -0.13, "HSE06-D3(BJ)": -0.11, "rev-vdW-DF2": -0.22, "RPBE": -0.52, "ωB97M-V": -0.13}, "agreement": "The slab's 4 methods with dispersion agree on the sign, and span 0.11 eV, or 55% of r²SCAN+rVV10's value. RPBE, without dispersion, has the same sign as r²SCAN+rVV10."}, {"quantity": "reaction energy before anything leaves", "definition": "The energy of the path's end less that of the reactants apart.", "eV": {"r²SCAN+rVV10": -0.53, "CCSD(T) on a cluster": -0.42, "HSE06-D3(BJ)": -0.4, "rev-vdW-DF2": -0.45, "RPBE": -0.37, "ωB97M-V": -0.43}, "agreement": "The slab's 4 methods with dispersion agree on the sign, and span 0.13 eV, or 25% of r²SCAN+rVV10's value. RPBE, without dispersion, has the same sign as r²SCAN+rVV10.", "zero_point_term_to_add_eV": {"r²SCAN+rVV10": 0.08}}, {"quantity": "desorption energy of what leaves", "definition": "The energy of the products apart less that of the path's end. It includes the surface's relaxation afterwards, and no barrier to it was searched for.", "eV": {"r²SCAN+rVV10": 0.38, "CCSD(T) on a cluster": 0.32, "HSE06-D3(BJ)": 0.33, "rev-vdW-DF2": 0.26, "RPBE": -0.16, "ωB97M-V": 0.35}, "agreement": "The slab's 4 methods with dispersion agree on the sign, and span 0.12 eV, or 32% of r²SCAN+rVV10's value. RPBE, without dispersion, has the opposite sign to r²SCAN+rVV10.", "zero_point_term_to_add_eV": {"r²SCAN+rVV10": -0.02}}], "states": {"about": "All of these are r²SCAN+rVV10's, unless a key names another method. An atom's number is its place in the cell, and a bonded neighbour is any atom within about 1.3 times the sum of the covalent radii, which at a saddle can be a mere contact. Energies count from the surface before the step, with any arriving gas far away. An imaginary wavenumber is from DFT's curvature along a direction that the optimiser's model gave, so its size is a lower limit. Stiff vibrations are the harmonic ones above 1300 cm⁻¹, of the atoms around the reacting bonds alone. A slab's gap and edges are those of the whole thin slab at its k-points, surface states and underside included, so they aren't the material's own. Where a molecule has no bound empty level, its LUMO is a state of its box. The dipole is the whole cell's, and is positive where its positive end is on top.", "in_order": [{"state": "the surface before the step", "is": "a minimum", "lengths_Å": {"O85–H103": 4.46, "O99–H103": 0.97, "Si81–O85": 1.59}, "stiff_vibrations_per_cm": [3694], "bonded_neighbours_Å": {"Si81": "F111 1.56, F114 1.57, F112 1.57, O85 1.59", "O85": "Si81 1.59, Si61 1.62", "O99": "H103 0.97, Si75 1.63", "H103": "O99 0.97"}, "bader_charges_e": {"Si81": 3.39, "O85": -1.68, "O99": -1.46, "H103": 0.63}, "gap_eV": {"r²SCAN+rVV10": 6.65, "HSE06-D3(BJ)": 7.75}, "band_edges_from_the_vacuum_eV": {"r²SCAN+rVV10": {"highest_filled": -8.25, "lowest_empty": -1.6}, "HSE06-D3(BJ)": {"highest_filled": -9.18, "lowest_empty": -1.42}}, "dipole_e_Å": -0.15, "angles_deg": {"Si81–O85–Si61": 147}}, {"state": "the arriving gas", "is": "a molecule of HF", "lengths_Å": {"F116–H117": 0.92}, "stiff_vibrations_per_cm": [4095], "bonded_neighbours_Å": {"F116": "H117 0.92", "H117": "F116 0.92"}, "bader_charges_e": {"F116": -0.72, "H117": 0.72}, "homo_lumo_gap_eV": {"r²SCAN+rVV10": 9.73, "HSE06-D3(BJ)": 10.74}}, {"state": "the adsorbed complex", "is": "a minimum off the path, the lowest that was found with the gas whole, which may lie at another site", "energy_eV": -0.72, "lengths_Å": {"F116–H117": 0.97, "H117–O100": 1.53, "F116–H110": 1.83}, "stiff_vibrations_per_cm": [3039, 3806], "bonded_neighbours_Å": {"O100": "H104 0.97, Si76 1.65", "H110": "O107 0.97", "F116": "H117 0.97", "H117": "F116 0.97"}, "bader_charges_e": {"O100": -1.45, "H110": 0.64, "F116": -0.78, "H117": 0.74, "sum over the atoms from the gas": -0.04}, "gap_eV": {"r²SCAN+rVV10": 6.58, "HSE06-D3(BJ)": 7.67}, "dipole_e_Å": -0.1}, {"state": "the path's start", "is": "a minimum", "energy_eV": -0.4, "lengths_Å": {"Si81–F116": 2.78, "O99–H117": 1.67, "O85–H103": 4.64, "F116–H117": 0.95, "O99–H103": 0.97, "Si81–O85": 1.61}}, {"state": "saddle 1", "is": "a saddle", "energy_eV": 0.88, "lengths_Å": {"Si81–F116": 1.67, "O99–H117": 0.98, "O85–H103": 1.67, "F116–H117": 1.93, "O99–H103": 1.03, "Si81–O85": 1.81}, "angles_deg": {"H117–F116–Si81": 118, "O85–Si81–F116": 89, "F116–H117–O99": 121, "H103–O99–H117": 99, "O99–H103–O85": 150, "Si81–O85–H103": 97}, "imaginary_wavenumber_per_cm": 160, "stiff_vibrations_per_cm": [1710, 2670, 3545], "bonded_neighbours_Å": {"Si81": "F112 1.62, F114 1.66, F116 1.67, F111 1.69, O85 1.81, O78 2.02", "O85": "Si61 1.61, Si81 1.81", "O99": "H117 0.98, H103 1.03, Si75 1.77", "H103": "O99 1.03", "F116": "Si81 1.67", "H117": "O99 0.98"}, "bader_charges_e": {"Si81": 3.4, "O85": -1.63, "O99": -1.34, "H103": 0.66, "F116": -0.87, "H117": 0.67}, "gap_eV": {"r²SCAN+rVV10": 6.5, "HSE06-D3(BJ)": 7.62}, "dipole_e_Å": -0.4, "other_bonds_since_the_reactants": "O78–Si81 formed"}, {"state": "intermediate 1", "is": "a minimum", "energy_eV": -0.31, "lengths_Å": {"Si81–F116": 1.62, "O99–H117": 0.96, "O85–H103": 0.97, "F116–H117": 2.59, "O99–H103": 5.36, "Si81–O85": 2.1}, "other_bonds_since_the_reactants": "O78–Si81 formed"}, {"state": "saddle 2", "is": "a saddle", "energy_eV": -0.23, "lengths_Å": {"Si81–F116": 1.58, "O99–H117": 0.96, "O85–H103": 0.97, "F116–H117": 2.67, "O99–H103": 5.46, "Si81–O85": 2.56}, "angles_deg": {"H117–F116–Si81": 141, "O85–Si81–F116": 73, "F116–H117–O99": 120, "H103–O99–H117": 64, "O99–H103–O85": 21, "Si81–O85–H103": 107}, "imaginary_wavenumber_per_cm": 67, "stiff_vibrations_per_cm": [3733, 3848], "bonded_neighbours_Å": {"Si81": "F116 1.58, F112 1.58, F114 1.59, F111 1.60, O78 2.28", "O85": "H103 0.97, Si61 1.64", "O99": "H117 0.96, Si75 1.63", "H103": "O85 0.97", "F116": "Si81 1.58", "H117": "O99 0.96"}, "bader_charges_e": {"Si81": 3.39, "O85": -1.45, "O99": -1.44, "H103": 0.63, "F116": -0.87, "H117": 0.61}, "gap_eV": {"r²SCAN+rVV10": 6.55, "HSE06-D3(BJ)": 7.64}, "dipole_e_Å": -0.16, "other_bonds_since_the_reactants": "O78–Si81 formed"}, {"state": "the path's end", "is": "a minimum", "energy_eV": -0.53, "lengths_Å": {"Si81–F116": 1.56, "O99–H117": 0.96, "O85–H103": 0.98, "F116–H117": 3.25, "O99–H103": 5.5, "Si81–O85": 3.4}, "stiff_vibrations_per_cm": [3500, 3863], "bonded_neighbours_Å": {"Si81": "F116 1.56, F114 1.56, F112 1.56, F111 1.57", "O85": "H103 0.98, Si61 1.62", "O99": "H117 0.96, Si75 1.63", "H103": "O85 0.98", "F116": "Si81 1.56", "H117": "O99 0.96"}, "bader_charges_e": {"Si81": 3.4, "O85": -1.47, "O99": -1.44, "H103": 0.64, "F116": -0.85, "H117": 0.61}, "gap_eV": {"r²SCAN+rVV10": 6.55, "HSE06-D3(BJ)": 7.58}, "dipole_e_Å": 0.09}, {"state": "the surface after the step", "is": "a minimum", "lengths_Å": {"O99–H117": 0.96, "O85–H103": 0.98, "O99–H103": 5.48}, "stiff_vibrations_per_cm": [3518, 3870], "bonded_neighbours_Å": {"O85": "H103 0.98, Si61 1.62", "O99": "H117 0.96, Si75 1.63", "H103": "O85 0.98", "H117": "O99 0.96"}, "bader_charges_e": {"O85": -1.47, "O99": -1.44, "H103": 0.64, "H117": 0.61}, "gap_eV": {"r²SCAN+rVV10": 6.63, "HSE06-D3(BJ)": 7.66}, "band_edges_from_the_vacuum_eV": {"r²SCAN+rVV10": {"highest_filled": -8.02, "lowest_empty": -1.39}, "HSE06-D3(BJ)": {"highest_filled": -8.92, "lowest_empty": -1.26}}, "dipole_e_Å": 0.1}, {"state": "the leaving gas", "is": "a molecule of SiF₄", "lengths_Å": {"Si81–F116": 1.56}, "bonded_neighbours_Å": {"Si81": "F114 1.56, F116 1.56, F112 1.56, F111 1.56", "F116": "Si81 1.56"}, "bader_charges_e": {"Si81": 3.4, "F116": -0.85}, "homo_lumo_gap_eV": {"r²SCAN+rVV10": 10.51, "HSE06-D3(BJ)": 11.53}}]}, "structures": {"about": "Positions in Å of the reacting groups and the atoms that hold them, with the vacuum along +z. The minima and saddles are r²SCAN+rVV10's. The slab is periodic in its plane, so two bonded atoms may be printed a cell apart.", "the path's start": "Si61 7.45 14.15 11.81; Si75 6.65 17.02 12.30; O78 3.58 13.26 12.47; Si81 6.28 12.87 14.34; O85 6.38 13.54 12.88; O99 6.98 17.42 13.87; H103 7.87 17.79 14.01; F111 5.50 13.78 15.34; F112 7.67 12.43 14.91; F114 5.41 11.56 14.22; F116 7.78 15.16 14.88; H117 7.38 15.98 14.63", "saddle 1": "Si61 7.43 14.18 11.82; Si75 6.67 16.91 12.19; O78 4.20 13.32 12.15; Si81 4.96 13.56 14.01; O85 6.45 14.02 13.09; O99 6.63 16.50 13.91; H103 6.74 15.47 13.86; F111 3.41 13.14 14.53; F112 5.66 13.82 15.45; F114 5.36 11.95 13.95; F116 4.44 15.14 13.91; H117 5.72 16.53 14.29", "saddle 2": "Si61 7.53 13.96 11.84; Si75 6.66 16.85 12.34; O78 3.91 13.02 12.34; Si81 4.69 13.23 14.47; O85 6.69 13.02 12.89; O99 6.63 17.49 13.84; H103 7.02 12.11 12.97; F111 3.16 13.28 14.93; F112 5.53 13.32 15.81; F114 4.89 11.68 14.18; F116 4.98 14.68 13.92; H117 6.30 16.92 14.54", "the path's end": "Si61 7.40 14.03 11.87; Si75 6.58 16.93 12.35; O78 3.56 13.29 12.53; Si81 4.31 13.01 15.53; O85 6.31 13.26 12.80; O99 6.65 17.67 13.80; H103 6.09 12.35 12.51; F111 2.75 13.07 15.65; F112 4.89 12.83 16.97; F114 4.74 11.77 14.68; F116 4.82 14.37 14.97; H117 6.49 17.14 14.58"}, "run_times": ["r²SCAN+rVV10 relaxation, with the learned potential PET-MAD choosing the steps, 22 runs (111 to 117 atoms): 30 to 200 s each on 16 vCPUs (AMD EPYC, Intel Xeon).", "r²SCAN+rVV10 single point, with a search for lower electronic states, 27 runs (111 to 117 atoms): 39 to 178 s each on 16 vCPUs (AMD EPYC, Intel Xeon, Intel Xeon 6975P-C).", "search for the lowest product with the learned potential PET-MAD and D3(BJ), 4 runs (113 to 117 atoms): 299 to 1,068 s each on 16 vCPUs (AMD EPYC, Intel Xeon).", "r²SCAN+rVV10 relaxation of a molecule in the DFT code, with the learned potential PET-MAD choosing the steps, 3 runs (2 to 5 atoms): 11 to 33 s each on 8 vCPUs (AMD EPYC).", "r²SCAN+rVV10 single point of a molecule in the DFT code, with a search for lower electronic states, 3 runs (2 to 5 atoms): 17 to 36 s each on 8 vCPUs (AMD EPYC).", "relaxations with the learned potential PET-MAD and D3(BJ) (115 atoms): 588 s on 8 vCPUs (AMD EPYC).", "search for the step's paths with the learned potential PET-MAD and D3(BJ) (117 atoms): 6,990 s on 16 vCPUs (AMD EPYC).", "starts for a second search with the learned potential PET-MAD and D3(BJ) (117 atoms): 431 s on 8 vCPUs (Intel Xeon).", "searches for saddles and their ends with a learned potential, and not DFT (117 atoms): 275 s on one shared H100.", "r²SCAN+rVV10 search for saddles and their ends in the DFT code, with the learned potential PET-MAD choosing the steps (117 atoms): 1,019 s on 16 vCPUs (Intel Xeon).", "first guesses at the step's saddles with the learned potential PET-MAD and D3(BJ) (117 atoms): 389 s on 16 vCPUs (Intel Xeon).", "relaxations with a learned potential, and not DFT (112 atoms): 24 s on one shared H100.", "checks of the proposed structures with the learned potential PET-MAD and D3(BJ) (117 atoms): 47 s on 8 vCPUs (AMD EPYC).", "rev-vdW-DF2 single point, with a search for lower electronic states, 2 runs (112 to 115 atoms): 42 to 54 s each on 16 vCPUs (AMD EPYC).", "RPBE single point, with a search for lower electronic states, 2 runs (112 to 115 atoms): 22 to 41 s each on 16 vCPUs (AMD EPYC).", "HSE06-D3(BJ) single point, with a search for lower electronic states, 2 runs (112 to 115 atoms): 12 to 15 s each on one H200.", "ωB97M-V single point, with a search for lower electronic states, 2 runs (112 to 115 atoms): 26 to 27 s each on one H200.", "rev-vdW-DF2 single point of a molecule in the DFT code, with a search for lower electronic states, 2 runs (2 to 5 atoms): 9 to 17 s each on 8 vCPUs (AMD EPYC).", "RPBE single point of a molecule in the DFT code, with a search for lower electronic states, 2 runs (2 to 5 atoms): 6 to 10 s each on 8 vCPUs (AMD EPYC).", "HSE06-D3(BJ) single point of a molecule in the DFT code, with a search for lower electronic states, 2 runs (2 to 5 atoms): 12 to 16 s each on 8 vCPUs (AMD EPYC).", "ωB97M-V single point of a molecule in the DFT code, with a search for lower electronic states, 2 runs (2 to 5 atoms): 30 to 40 s each on 8 vCPUs (AMD EPYC).", "rev-vdW-DF2 single points on 5 structures in the DFT code, with a search for lower electronic states (117 atoms): 362 s on 16 vCPUs (AMD EPYC).", "RPBE single points on 5 structures in the DFT code, with a search for lower electronic states (117 atoms): 266 s on 16 vCPUs (Intel Xeon).", "HSE06-D3(BJ) single points on 5 structures in the DFT code, with a search for lower electronic states (117 atoms): 84 s on one H200.", "ωB97M-V single points on 5 structures in the DFT code, with a search for lower electronic states (117 atoms): 117 s on one H200.", "r²SCAN+rVV10 force constants by finite differences in the DFT code, 6 runs (112 to 117 atoms): 714 to 1,606 s each on 16 vCPUs (AMD EPYC 9755, Intel Xeon 6975P-C).", "r²SCAN+rVV10 force constants by finite differences in the DFT code, 2 runs (2 to 5 atoms): 25 to 86 s each on 8 vCPUs (AMD EPYC).", "single points of a molecule or a capped cluster in HSE06-D3(BJ), ωB97M-V, r²SCAN+rVV10, in a triple-zeta basis, in the DFT code, 10 runs (2 to 22 atoms): 3 to 34 s each on 8 vCPUs (AMD EPYC, AMD EPYC 9755, Intel Xeon).", "CCSD(T) of a molecule or a capped cluster in a triple-zeta basis, with MP2 in a quadruple-zeta one, in the DFT code, 5 runs (20 to 22 atoms): 40 to 113 s each on 32 vCPUs (AMD EPYC, Intel Xeon).", "CCSD(T) of a molecule or a capped cluster in a triple-zeta basis, with MP2 in a quadruple-zeta one, in the DFT code, 3 runs (2 to 11 atoms): 4 to 72 s each on 8 vCPUs (AMD EPYC, AMD EPYC 9755).", "CCSD(T) of a molecule or a capped cluster in a triple-zeta basis, with MP2 in a quadruple-zeta one, in the DFT code, 2 runs (14 to 17 atoms): 53 to 55 s each on 16 vCPUs (AMD EPYC, AMD EPYC 9755)."]}